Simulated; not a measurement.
{"series": "N going under Ir(211)", "what_changes": "the coverage", "about": "These values are gathered from the members' own records, and the series may have further members that aren't given here. A pair of members is compared in the methods that have both. The methods disagree on it if two put it in opposite orders, each by more than any stated margin, and it's otherwise too close to tell if one is within that margin. Signs are counted likewise. A percentage is null where the mean size is within the margin. Agreement between methods doesn't show that they're right.", "quantities": [{"quantity": "the shallow state's energy over that on the face, in eV", "methods_and_checks": ["Plane-wave PAW DFT in VASP 6.6.1, with its usual datasets at 450 eV. rev-vdW-DF2 made the structures, from the proposals of the learned potential PET-MAD. RPBE, BEEF-vdW and r²SCAN+rVV10 are single points on those, with all lengths scaled to each one's own lattice. The face is an ideal one, in a small cell with no other defect, and energies are electronic unless they say otherwise. The shallow zone is the first 2 to 3 Å under the face, and the deep one the next as many. The values are for one atom going under, while any others stay on the face. Our check against measurements, mostly quoted ones, had only lone atoms in pure metals, with no halogen and only two on a lattice site. It added the interstitials' zero-point energies. For the deepest H's energy against the enthalpy of solution in the bulk, in 14 cases (H), rev-vdW-DF2 was off by a mean 0.11 eV (24% of their mean size), and by 21% in the changes between them, which met our mark. The first figure is 42% in RPBE, 52% in BEEF-vdW and 23% in r²SCAN+rVV10. For the face's state against the deepest, beside the enthalpy of segregation, in 15 cases (C, S, Si and H), rev-vdW-DF2 was off by a mean 0.29 eV (23% of their mean size), and by 56% in the changes between them, which missed our mark. The first figure is 25% in RPBE, 25% in BEEF-vdW and 30% in r²SCAN+rVV10. Those on a lattice site were off by 0.70 eV (50%) and 0.75 eV (79%), against measurements that we had marked beforehand as weak. For the barriers against measured ones, most of which are of diffusion in the bulk and were set beside the inner hop's, in 15 cases (C, H, N and O), rev-vdW-DF2 was off by a mean 0.24 eV (18% of their mean size), and by 34% in the changes between them, which missed our mark. The first figure is 17% in RPBE, 19% in BEEF-vdW and 19% in r²SCAN+rVV10."], "members": [{"member": "1.4 on each nm²", "rev-vdW-DF2": 2.25, "RPBE": 2.34, "BEEF-vdW": 2.19, "r²SCAN+rVV10": 2.34}, {"member": "5.5 on each nm²", "note": "The state on the face isn't the lowest that was found. A structure with two guests bonded lies 0.24 eV lower, in rev-vdW-DF2 on the structures' mesh, and such structures weren't sought for themselves.", "rev-vdW-DF2": 1.7, "RPBE": 1.82, "BEEF-vdW": 1.73, "r²SCAN+rVV10": 1.73}, {"member": "9.6 on each nm²", "note": "The state on the face isn't the lowest that was found. A structure with two guests bonded lies 1.83 eV lower, in rev-vdW-DF2 on the structures' mesh, and such structures weren't sought for themselves.", "rev-vdW-DF2": 1.13, "RPBE": 1.1, "BEEF-vdW": 1.07, "r²SCAN+rVV10": 1.08}], "agreement": {"margin": 0.05, "all methods": {"on_each_member's_sign": {"agree": 3, "disagree": 0}, "on_each_pair's_order": {"agree": 3, "disagree": 0}}, "RPBE against rev-vdW-DF2": {"on_each_member's_sign": {"agree": 3, "disagree": 0}, "on_each_pair's_order": {"agree": 3, "disagree": 0}, "mean_difference": 0.06, "mean_absolute_difference_as_percent_of_the_mean_size": 4.7, "mean_absolute_difference_in_changes_between_members_as_percent_of_their_mean_size": 13.4}, "BEEF-vdW against rev-vdW-DF2": {"on_each_member's_sign": {"agree": 3, "disagree": 0}, "on_each_pair's_order": {"agree": 3, "disagree": 0}, "mean_difference": -0.03, "mean_absolute_difference_as_percent_of_the_mean_size": 3.0, "mean_absolute_difference_in_changes_between_members_as_percent_of_their_mean_size": 8.0}, "r²SCAN+rVV10 against rev-vdW-DF2": {"on_each_member's_sign": {"agree": 3, "disagree": 0}, "on_each_pair's_order": {"agree": 3, "disagree": 0}, "mean_difference": 0.0233, "mean_absolute_difference_as_percent_of_the_mean_size": 3.3, "mean_absolute_difference_in_changes_between_members_as_percent_of_their_mean_size": 12.5}}}, {"quantity": "the deep state's energy over that on the face, in eV", "methods_and_checks": ["Plane-wave PAW DFT in VASP 6.6.1, with its usual datasets at 450 eV. rev-vdW-DF2 made the structures, from the proposals of the learned potential PET-MAD. RPBE, BEEF-vdW and r²SCAN+rVV10 are single points on those, with all lengths scaled to each one's own lattice. The face is an ideal one, in a small cell with no other defect, and energies are electronic unless they say otherwise. The shallow zone is the first 2 to 3 Å under the face, and the deep one the next as many. The values are for one atom going under, while any others stay on the face. Our check against measurements, mostly quoted ones, had only lone atoms in pure metals, with no halogen and only two on a lattice site. It added the interstitials' zero-point energies. For the deepest H's energy against the enthalpy of solution in the bulk, in 14 cases (H), rev-vdW-DF2 was off by a mean 0.11 eV (24% of their mean size), and by 21% in the changes between them, which met our mark. The first figure is 42% in RPBE, 52% in BEEF-vdW and 23% in r²SCAN+rVV10. For the face's state against the deepest, beside the enthalpy of segregation, in 15 cases (C, S, Si and H), rev-vdW-DF2 was off by a mean 0.29 eV (23% of their mean size), and by 56% in the changes between them, which missed our mark. The first figure is 25% in RPBE, 25% in BEEF-vdW and 30% in r²SCAN+rVV10. Those on a lattice site were off by 0.70 eV (50%) and 0.75 eV (79%), against measurements that we had marked beforehand as weak. For the barriers against measured ones, most of which are of diffusion in the bulk and were set beside the inner hop's, in 15 cases (C, H, N and O), rev-vdW-DF2 was off by a mean 0.24 eV (18% of their mean size), and by 34% in the changes between them, which missed our mark. The first figure is 17% in RPBE, 19% in BEEF-vdW and 19% in r²SCAN+rVV10."], "members": [{"member": "1.4 on each nm²", "rev-vdW-DF2": 3.28, "RPBE": 3.39, "BEEF-vdW": 3.26, "r²SCAN+rVV10": 3.42}, {"member": "5.5 on each nm²", "note": "The state on the face isn't the lowest that was found. A structure with two guests bonded lies 0.24 eV lower, in rev-vdW-DF2 on the structures' mesh, and such structures weren't sought for themselves.", "rev-vdW-DF2": 2.52, "RPBE": 2.66, "BEEF-vdW": 2.57, "r²SCAN+rVV10": 2.6}, {"member": "9.6 on each nm²", "note": "The state on the face isn't the lowest that was found. A structure with two guests bonded lies 1.83 eV lower, in rev-vdW-DF2 on the structures' mesh, and such structures weren't sought for themselves.", "rev-vdW-DF2": 1.52, "RPBE": 1.45, "BEEF-vdW": 1.44, "r²SCAN+rVV10": 1.45}], "agreement": {"margin": 0.05, "all methods": {"on_each_member's_sign": {"agree": 3, "disagree": 0}, "on_each_pair's_order": {"agree": 3, "disagree": 0}}, "RPBE against rev-vdW-DF2": {"on_each_member's_sign": {"agree": 3, "disagree": 0}, "on_each_pair's_order": {"agree": 3, "disagree": 0}, "mean_difference": 0.06, "mean_absolute_difference_as_percent_of_the_mean_size": 4.4, "mean_absolute_difference_in_changes_between_members_as_percent_of_their_mean_size": 11.9}, "BEEF-vdW against rev-vdW-DF2": {"on_each_member's_sign": {"agree": 3, "disagree": 0}, "on_each_pair's_order": {"agree": 3, "disagree": 0}, "mean_difference": -0.0167, "mean_absolute_difference_as_percent_of_the_mean_size": 2.0, "mean_absolute_difference_in_changes_between_members_as_percent_of_their_mean_size": 7.4}, "r²SCAN+rVV10 against rev-vdW-DF2": {"on_each_member's_sign": {"agree": 3, "disagree": 0}, "on_each_pair's_order": {"agree": 3, "disagree": 0}, "mean_difference": 0.05, "mean_absolute_difference_as_percent_of_the_mean_size": 4.0, "mean_absolute_difference_in_changes_between_members_as_percent_of_their_mean_size": 11.9}}}, {"quantity": "the barrier from the face to the shallow state, in eV", "methods_and_checks": ["Plane-wave PAW DFT in VASP 6.6.1, with its usual datasets at 450 eV. rev-vdW-DF2 made the structures, from the proposals of the learned potential PET-MAD. RPBE, BEEF-vdW and r²SCAN+rVV10 are single points on those, with all lengths scaled to each one's own lattice. The face is an ideal one, in a small cell with no other defect, and energies are electronic unless they say otherwise. The shallow zone is the first 2 to 3 Å under the face, and the deep one the next as many. The values are for one atom going under, while any others stay on the face. Our check against measurements, mostly quoted ones, had only lone atoms in pure metals, with no halogen and only two on a lattice site. It added the interstitials' zero-point energies. For the deepest H's energy against the enthalpy of solution in the bulk, in 14 cases (H), rev-vdW-DF2 was off by a mean 0.11 eV (24% of their mean size), and by 21% in the changes between them, which met our mark. The first figure is 42% in RPBE, 52% in BEEF-vdW and 23% in r²SCAN+rVV10. For the face's state against the deepest, beside the enthalpy of segregation, in 15 cases (C, S, Si and H), rev-vdW-DF2 was off by a mean 0.29 eV (23% of their mean size), and by 56% in the changes between them, which missed our mark. The first figure is 25% in RPBE, 25% in BEEF-vdW and 30% in r²SCAN+rVV10. Those on a lattice site were off by 0.70 eV (50%) and 0.75 eV (79%), against measurements that we had marked beforehand as weak. For the barriers against measured ones, most of which are of diffusion in the bulk and were set beside the inner hop's, in 15 cases (C, H, N and O), rev-vdW-DF2 was off by a mean 0.24 eV (18% of their mean size), and by 34% in the changes between them, which missed our mark. The first figure is 17% in RPBE, 19% in BEEF-vdW and 19% in r²SCAN+rVV10."], "members": [{"member": "1.4 on each nm²", "rev-vdW-DF2": 2.39, "RPBE": 2.47, "BEEF-vdW": 2.32, "r²SCAN+rVV10": 2.5}, {"member": "5.5 on each nm²", "note": "The state on the face isn't the lowest that was found. A structure with two guests bonded lies 0.24 eV lower, in rev-vdW-DF2 on the structures' mesh, and such structures weren't sought for themselves.", "rev-vdW-DF2": 2.06, "RPBE": 2.17, "BEEF-vdW": 2.09, "r²SCAN+rVV10": 2.13}, {"member": "9.6 on each nm²", "note": "The state on the face isn't the lowest that was found. A structure with two guests bonded lies 1.83 eV lower, in rev-vdW-DF2 on the structures' mesh, and such structures weren't sought for themselves.", "rev-vdW-DF2": 1.57, "RPBE": 1.6, "BEEF-vdW": 1.52, "r²SCAN+rVV10": 1.6}], "agreement": {"margin": 0.05, "all methods": {"on_each_member's_sign": {"agree": 3, "disagree": 0}, "on_each_pair's_order": {"agree": 3, "disagree": 0}}, "RPBE against rev-vdW-DF2": {"on_each_member's_sign": {"agree": 3, "disagree": 0}, "on_each_pair's_order": {"agree": 3, "disagree": 0}, "mean_difference": 0.0733, "mean_absolute_difference_as_percent_of_the_mean_size": 3.7, "mean_absolute_difference_in_changes_between_members_as_percent_of_their_mean_size": 9.8}, "BEEF-vdW against rev-vdW-DF2": {"on_each_member's_sign": {"agree": 3, "disagree": 0}, "on_each_pair's_order": {"agree": 3, "disagree": 0}, "mean_difference": -0.03, "mean_absolute_difference_as_percent_of_the_mean_size": 2.5, "mean_absolute_difference_in_changes_between_members_as_percent_of_their_mean_size": 12.2}, "r²SCAN+rVV10 against rev-vdW-DF2": {"on_each_member's_sign": {"agree": 3, "disagree": 0}, "on_each_pair's_order": {"agree": 3, "disagree": 0}, "mean_difference": 0.07, "mean_absolute_difference_as_percent_of_the_mean_size": 3.5, "mean_absolute_difference_in_changes_between_members_as_percent_of_their_mean_size": 9.8}}}, {"quantity": "the barrier from the shallow state to the deep state, in eV", "methods_and_checks": ["Plane-wave PAW DFT in VASP 6.6.1, with its usual datasets at 450 eV. rev-vdW-DF2 made the structures, from the proposals of the learned potential PET-MAD. RPBE, BEEF-vdW and r²SCAN+rVV10 are single points on those, with all lengths scaled to each one's own lattice. The face is an ideal one, in a small cell with no other defect, and energies are electronic unless they say otherwise. The shallow zone is the first 2 to 3 Å under the face, and the deep one the next as many. The values are for one atom going under, while any others stay on the face. Our check against measurements, mostly quoted ones, had only lone atoms in pure metals, with no halogen and only two on a lattice site. It added the interstitials' zero-point energies. For the deepest H's energy against the enthalpy of solution in the bulk, in 14 cases (H), rev-vdW-DF2 was off by a mean 0.11 eV (24% of their mean size), and by 21% in the changes between them, which met our mark. The first figure is 42% in RPBE, 52% in BEEF-vdW and 23% in r²SCAN+rVV10. For the face's state against the deepest, beside the enthalpy of segregation, in 15 cases (C, S, Si and H), rev-vdW-DF2 was off by a mean 0.29 eV (23% of their mean size), and by 56% in the changes between them, which missed our mark. The first figure is 25% in RPBE, 25% in BEEF-vdW and 30% in r²SCAN+rVV10. Those on a lattice site were off by 0.70 eV (50%) and 0.75 eV (79%), against measurements that we had marked beforehand as weak. For the barriers against measured ones, most of which are of diffusion in the bulk and were set beside the inner hop's, in 15 cases (C, H, N and O), rev-vdW-DF2 was off by a mean 0.24 eV (18% of their mean size), and by 34% in the changes between them, which missed our mark. The first figure is 17% in RPBE, 19% in BEEF-vdW and 19% in r²SCAN+rVV10."], "members": [{"member": "1.4 on each nm²", "rev-vdW-DF2": 2.73, "RPBE": 2.69, "BEEF-vdW": 2.68, "r²SCAN+rVV10": 2.93}, {"member": "5.5 on each nm²", "note": "The state on the face isn't the lowest that was found. A structure with two guests bonded lies 0.24 eV lower, in rev-vdW-DF2 on the structures' mesh, and such structures weren't sought for themselves.", "rev-vdW-DF2": 2.47, "RPBE": 2.42, "BEEF-vdW": 2.38, "r²SCAN+rVV10": 2.63}, {"member": "9.6 on each nm²", "note": "The state on the face isn't the lowest that was found. A structure with two guests bonded lies 1.83 eV lower, in rev-vdW-DF2 on the structures' mesh, and such structures weren't sought for themselves.", "rev-vdW-DF2": 1.84, "RPBE": 1.67, "BEEF-vdW": 1.7, "r²SCAN+rVV10": 1.81}], "agreement": {"margin": 0.05, "all methods": {"on_each_member's_sign": {"agree": 3, "disagree": 0}, "on_each_pair's_order": {"agree": 3, "disagree": 0}}, "RPBE against rev-vdW-DF2": {"on_each_member's_sign": {"agree": 3, "disagree": 0}, "on_each_pair's_order": {"agree": 3, "disagree": 0}, "mean_difference": -0.0867, "mean_absolute_difference_as_percent_of_the_mean_size": 3.7, "mean_absolute_difference_in_changes_between_members_as_percent_of_their_mean_size": 14.6}, "BEEF-vdW against rev-vdW-DF2": {"on_each_member's_sign": {"agree": 3, "disagree": 0}, "on_each_pair's_order": {"agree": 3, "disagree": 0}, "mean_difference": -0.0933, "mean_absolute_difference_as_percent_of_the_mean_size": 4.0, "mean_absolute_difference_in_changes_between_members_as_percent_of_their_mean_size": 10.1}, "r²SCAN+rVV10 against rev-vdW-DF2": {"on_each_member's_sign": {"agree": 3, "disagree": 0}, "on_each_pair's_order": {"agree": 3, "disagree": 0}, "mean_difference": 0.11, "mean_absolute_difference_as_percent_of_the_mean_size": 5.5, "mean_absolute_difference_in_changes_between_members_as_percent_of_their_mean_size": 25.8}}}]}